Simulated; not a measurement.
{"formula": "Mn3N2", "space_group": "I4/mmm", "property": "lattice thermal conductivity", "of": {"temperature_K": 300}, "method": {"name": "the phonons' Boltzmann equation with three-phonon, four-phonon and isotope scattering but none by electrons or spins, and wave-like tunnelling between branches, on forces from r²SCAN", "program": "The DFT code, phono3py 4.13 and FourPhonon 1.3, with our own scripts for the force constants", "known_error": "In our test on six metals, against the lattice's part in published calculations that have the electrons' scattering, three came within 15% and three were about 2 to 4 times too high, and four carbides and nitrides that we checked for their high values were 4 to 9 times too high."}, "notes": ["The conductivity is a mean over directions, for the perfect lattice as it is at 0 K, whether or not that survives to this temperature.", "The force constants were fitted to the forces in 62 randomly displaced supercells, without the long-range forces of Born charges, which need a gap.", "The forces are those of the antiferromagnetic state that was calculated, at 0 K. Heat that the spins carry is left out, and so is their scattering of phonons. That scattering would lower the lattice's part, above all where the spins are disordered.", "In r²SCAN the crystal has no gap, or one of under 0.1 eV. Heat that electrons carry, which is most of a good metal's, is left out, and so is their scattering of phonons. In our test, InAs, InSb and black phosphorus, whose calculated gaps are under 0.1 eV, came within 13% of their measured conductivities. Cu, TiC and θ-TaN came within 15% of the lattice's part in published calculations that have that scattering, but W was 4 times as high. Al was about 2 to 3.5 times as high as published even without it. TiN, HfN, TaC and NbC, which were checked for their high values, were 4 to 9 times as high as published lattice parts.", "The strongest bonds set the cubic forces' share, which says little of a loosely held atom.", "The carriers' medians are weighted by the heat that each mode carries, and that of the free path needn't be the product of the other two. These medians follow whichever modes still carry the heat, so more scattering can raise them.", "Branches are counted from the lowest at each wavevector.", "The phonons' mesh has 2,890 wavevectors, and a listed mode's share of the heat is that of all its equivalent wavevectors together. The modes nearest Γ also stand for the longer waves that the mesh misses, so their shares, and those of the lowest frequencies, depend on the mesh.", "Tunnelling between branches is in the conductivity, and is left out of the shares of the heat and of the medians. Tunnelling isn't calculated again for any figure in grains, with one isotope or without four-phonon scattering.", "The grains' walls are taken to scatter every phonon.", "The heat capacity and the diffusivity too are the vibrations' alone.", "The supercells' electrons are smeared by 0.2 eV, which weakens any anomaly that comes from the Fermi surface.", "Wavevectors q are in the reciprocal axes of the conventional cell.", "The remaining notes are on the crystal's structure and ground state.", "r²SCAN can give a metal moments that are too large, or that the real one lacks, and can choose the wrong order.", "r²SCAN's large moments on Mn made several metals' volumes over 5% too large in our tests."], "values": {"conductivity_W_per_m_K": 21, "conductivity_by_axis_W_per_m_K": {"a": 22, "b": 22, "c": 19}, "isotopically_pure_conductivity_W_per_m_K": 21, "conductivity_in_100_nm_grains_W_per_m_K": 15, "lattice_thermal_diffusivity_mm2_per_s": 6.5, "isochoric_heat_capacity_MJ_per_m3_K": 3.2, "heat_carriers": {"median_free_path_nm": 24, "median_speed_km_per_s": 3.0, "median_lifetime_ps": 10, "percent_of_heat_capacity_that_carries_half_the_heat": 5.6}, "frequency_below_which_heat_is_carried_cm-1": {"50%": 133, "90%": 263}, "percent_of_heat_by_frequency_cm-1": {"0 to 50": 12, "50 to 100": 20, "100 to 150": 28, "150 to 200": 20, "200 to 250": 8, "250 to 300": 4, "300 to 350": 1, "350 to 400": 3, "over 400": 3}, "percent_of_heat_by_branch": {"1": 17, "2": 20, "3": 28, "4": 9, "5": 6, "6": 2, "7 to 15": 17}, "modes_that_carry_the_most_heat": [{"branch": 3, "at": "q = (1/17, 0, 1/5)", "equivalent_wavevectors": 8, "frequency_cm-1": 56, "speed_km_per_s": 6.3, "lifetime_ps": 48, "percent_of_heat": 3.3}, {"branch": 1, "at": "q = (1/17, 0, 0)", "equivalent_wavevectors": 4, "frequency_cm-1": 23, "speed_km_per_s": 3.5, "lifetime_ps": 160, "percent_of_heat": 2.1}, {"branch": 3, "at": "q = (1/17, 0, 0)", "equivalent_wavevectors": 4, "frequency_cm-1": 45, "speed_km_per_s": 6.4, "lifetime_ps": 32, "percent_of_heat": 1.4}, {"branch": 3, "at": "q = (1/17, 0, 2/5)", "equivalent_wavevectors": 8, "frequency_cm-1": 88, "speed_km_per_s": 6.6, "lifetime_ps": 25, "percent_of_heat": 1.4}, {"branch": 3, "at": "q = (0, 0, 1/5)", "equivalent_wavevectors": 2, "frequency_cm-1": 42, "speed_km_per_s": 7.5, "lifetime_ps": 47, "percent_of_heat": 1.1}, {"branch": 2, "at": "q = (1/17, 1/17, 1/5)", "equivalent_wavevectors": 8, "frequency_cm-1": 45, "speed_km_per_s": 4.0, "lifetime_ps": 40, "percent_of_heat": 1.0}, {"branch": 2, "at": "q = (0, 0, 1/5)", "equivalent_wavevectors": 2, "frequency_cm-1": 19, "speed_km_per_s": 3.4, "lifetime_ps": 210, "percent_of_heat": 1.0}, {"branch": 1, "at": "q = (0, 0, 1/5)", "equivalent_wavevectors": 2, "frequency_cm-1": 19, "speed_km_per_s": 3.4, "lifetime_ps": 210, "percent_of_heat": 1.0}], "heat_capacity_weighted_anharmonic_linewidth_percent_of_frequency": 1.0, "cubic_forces_at_classical_thermal_displacements_percent_of_harmonic": 17, "four_phonon_percent_of_heat_carrying_phonons_scattering": 12, "tunnelling_percent_of_conductivity": 1}, "structure": {"cell": {"a": 2.962, "c": 12.055}, "sites": [["Mn", "2a", 0, 0, 0], ["Mn", "4e", 0, 0, 0.3335], ["N", "4e", 0, 0, 0.1603]], "relaxed_in": "r²SCAN", "starting_structure": "a calculated one from the Materials Project"}, "ground_state": {"method": "r²SCAN", "program": "dft", "energy_above_hull_meV_per_atom": 0, "magnetic_order": "antiferromagnetic"}, "notes_on_the_results": {"notes": ["The conductivity would be 18% higher without four-phonon scattering, and 5% lower in the relaxation-time approximation.", "Our own correction for the longest sound waves, which phono3py's mesh samples poorly, gives 6% of the conductivity.", "A separate calculation of its harmonic spectrum, by frozen waves, found no imaginary mode at its own wavevectors."]}, "run_times": {"this_property": ["Drawing of randomly displaced supercells: 1 s on 4 vCPUs (AMD EPYC).", "r²SCAN single point, 66 runs (spin-polarised): from 26 s (30 atoms, 48 k-points) to 2.5 min (50 atoms, 108 k-points) on 16 vCPUs, summing to 59 min.", "phono3py and FourPhonon, phonon Boltzmann transport with three-phonon scattering and randomly sampled four-phonon processes, after a fit of force constants to given forces (5 atoms, 2,890 three-phonon q-points): 2.8 min on 16 vCPUs (AMD EPYC).", "Together these used 17 vCPU-hours."]}}